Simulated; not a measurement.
{"film": "amorphous In–Ga–Zn oxide (In:Ga:Zn = 4:1:1)", "defect": "one H in an oxygen vacancy", "method": "Plane-wave PAW DFT in VASP 6.6.1, with the potentials In_d, Ga_d_GW, Zn, O and H, at 450 eV, in a periodic amorphous cell of about 72 metal atoms, made self-consistent at the one k-point (¼, ¼, ¼). Each run begins with a rough one in PBEsol, which in a charged cell gives a BRMIX warning, as it starts from neutral atoms. Every run is a single point at a structure that r²SCAN relaxed in our DFT code, in a cell that a learned potential had quenched. A defect's structure is a minimum from a search about one site. It needn't be the lowest there, nor its charge the stable one. The cell has one defect for about 100 O, and a uniform background cancels any charge. Its O are matched to the perfect film's by the least movement, which also names any vacant site, and a distance from the defect is from the nearest of that site and its H. r²SCAN and LAK are meta-GGAs, and HSE06 is a screened hybrid. A shift is a core electron's binding energy, as XPS sees it, less its element's mean in the perfect cell. An initial-state shift has no hole, and is that of the depth of r²SCAN's 1s level, for the metals too. A shift with the hole comes from the cost in total energy of taking an electron from one atom's O 1s, In 3d, Ga 2p or Zn 2p shell and out of the cell, while the valence electrons relax, without spin, and the atoms and the other core electrons are held. That cost less the 1s level's depth is set against its mean over eight O, or two atoms of that metal, drawn at random from the perfect cell, and the difference is added to the initial-state shift. A defect's cell is aligned with the perfect one on the levels of the half of the atoms that lie furthest from the defect. The atoms described are any hydroxyl's O, the nearest metal to any H on metal and, where electrons are trapped, the nearby metal or pair of metals whose spheres gain most s electrons in r²SCAN. Beside an H, those must also match the metals that hold the electrons in our DFT code. If that leaves no O or no metal, the most changed one is added, which is that within 4 Å whose 1s level the defect moves most, up or down. In, Ga and Zn count as bonded to O within 2.65, 2.35 and 2.5 Å, and to H within 2.45, 2.2 and 2.25, and H to O within 1.3.", "film's_making": "The film is modelled by 7 cubic, periodic and stoichiometric cells of 174 atoms, with no surface and no hydrogen of their own. A learned potential cooled each from a melt, at 10 K/ps from 1,900 to 700 K, at no pressure. 1 more of this film's cells was dropped for beginning to crystallise. r²SCAN relaxed the cells to zero pressure, though a cube keeps a shear stress of about 1 GPa, and aged them: it put a vacancy (neutral, and +2) or a proton at each O, or a hydride beside each metal atom, relaxed, undid that and relaxed again, and kept any form that was over 0.04 eV lower with no O–O or metal–metal bond. A wider search can still find lower ones. A sputtered or ALD film isn't made so, and its structure may differ.", "known_errors": "An initial-state shift can have the wrong sign beside a defect: in our first 450 or so defects, r²SCAN's hole added 0.4 to 1.0 eV at a hydroxyl, and took 0.3 to 1.0 eV from a metal with trapped electrons, 0.2 ± 0.1 from a hydride's metal and 0.1 ± 0.2 from an O beside a vacancy. Beside a charged defect that was alone, with no free carriers, the shifts would be roughly 0.2 eV higher for each positive charge and lower for each negative one, which can be 100% of them, and that isn't added. The few drawn atoms leave the zero of the shifts with a hole unsure by about 0.04 eV, or 8% of a shift of 0.5 eV. In five defects' cells, a cutoff of 600 eV or four k-points moved r²SCAN's shifts by at most 0.01 eV, or 2% of their mean size. Between gases, such shifts were within about 5% of those of PySCF with all electrons, though each metal had only two or three gases. No larger cell was tried, and no second code has repeated a film.", "lab_check": "Against hydroxyls' measured O 1s shifts in eight crystalline hydroxides and oxyhydroxides, r²SCAN's were 14% (0.16 eV) off on average, mostly too small, which passes our bar of 25%. LAK's and HSE06's were 12% off. In amorphous InGaZnO₄, ZnGa₂O₄ and ZnAl₂O₄, seven separations of O 1s from a metal's line, less the same in that metal's own oxide, were 92% (0.23 eV) off in r²SCAN, which misses that bar, though the sources themselves scatter by 0.1 to 0.3 eV. The shifts of metal–metal bonds in GaSe and InSe had the right sign and were 33% too small, but are too few for a test. No shift at a vacancy or a hydride was checked.", "series": "XPS shifts: single H atoms in oxygen vacancies in amorphous In–Ga–Zn oxide (In:Ga:Zn = 4:1:1)", "cell": {"name": "cell 1, site 140", "atoms_with_no_defect": "In48 Ga12 Zn12 O102", "side_Å": 13.16, "film's_density_g/cm³": 6.37}, "charge": "+1", "hydrogen_is": "H on metal", "metals_about_the_vacant_site_in_the_perfect_film": "InGa2", "atoms_within_4_Å_of_the_defect_or_described_below,_by_their_numbers_in_this_cell,_xyz_in_Å": "the vacant site: 0.35 -0.14 -0.20; H 173: 0.00 0.00 0.00; Ga 51: -0.24 1.54 0.23; In 5: 2.38 -0.35 0.82; O 111: 0.99 -0.59 2.38; Ga 50: -0.54 -1.57 -2.29; O 159: -2.06 -0.91 -1.52; O 169: 2.06 1.72 0.82; O 115: -0.06 -2.81 -1.09; O 88: 0.36 2.55 -1.22; O 158: -0.57 2.09 2.02; O 96: -2.07 2.12 -0.31; O 161: 0.35 -0.46 -3.41; In 15: -3.08 -1.18 0.40; O 114: -1.63 -2.61 1.33; O 97: 2.72 -2.47 0.49; In 9: -0.04 -2.31 2.62; O 139: 2.57 -1.96 -2.27; In 17: -2.85 1.07 -1.97; In 28: 0.70 1.17 3.55; O 131: -3.30 0.43 1.97; O 103: 4.29 -0.17 -0.22; Ga 48: 2.17 -0.83 -3.62; In 33: 1.83 -3.74 -1.13", "about_this_form": ["A wider search in r²SCAN has since found a lower form at this site and charge."], "atoms": [{"line": "O 1s of atom 161", "is": "the most changed O within 4 Å", "neighbours_(and_how_many_O_each_metal_has)": "Ga at 1.82 Å (4 O), Ga at 1.87 Å (4 O), Zn at 2.05 Å (4 O)", "from_the_defect_Å": 3.23, "in_the_perfect_film": "Ga at 1.85 Å (4 O), Ga at 1.86 Å (4 O), Zn at 1.99 Å (4 O)", "moved_from_there_Å": 0.17, "initial-state_shift_in_r²SCAN_eV": 0.47, "of_which_the_change_from_the_perfect_film_eV": 0.2, "shift_with_the_hole_eV": {"r²SCAN": 0.79, "LAK": 0.82, "HSE06": 0.81}}, {"line": "Ga 2p of atom 51", "is": "the nearest metal to an H on metal", "neighbours": "O at 1.87, 1.90 and 2.00 Å; H at 1.58 Å; nearest metal In at 3.05 Å", "from_the_defect_Å": 1.58, "in_the_perfect_film": "O at 1.86, 1.87, 1.90, 2.05 and 2.20 Å; nearest metal In at 3.04 Å", "moved_from_there_Å": 0.17, "initial-state_shift_in_r²SCAN_eV": 0.16, "of_which_the_change_from_the_perfect_film_eV": 0.04, "shift_with_the_hole_eV": {"r²SCAN": 0.02, "LAK": 0.01, "HSE06": 0.0}}], "other_atoms_within_4_Å": {"columns": "the atom (and its neighbours), its distance from the defect in Å, its initial-state shift in r²SCAN, and the change in that from the perfect film, in eV", "rows": ["In 5 (5 O, was 6 O) 2.28 0.50 0.32", "O 111 (In3) 2.64 0.15 0.00", "Ga 50 (4 O) 2.69 0.19 0.34", "O 159 (In2Ga, was In3Ga) 2.72 0.15 -0.06", "O 169 (In3, was In3Ga) 2.72 -0.15 0.10", "O 115 (In2Ga, was In2GaZn) 2.84 -0.30 -0.19", "O 88 (In2Ga) 2.85 -0.33 0.11", "O 158 (In2GaZn) 2.96 0.35 -0.04", "O 96 (In3Ga) 2.98 0.26 0.05", "In 15 (6 O) 3.33 0.59 0.01", "O 114 (In3Zn) 3.35 0.84 -0.07", "O 97 (In4) 3.39 0.24 0.06", "In 9 (4 O) 3.49 0.35 -0.05", "O 139 (In2Ga) 3.53 -0.38 -0.05", "In 17 (5 O) 3.62 0.14 -0.03", "In 28 (5 O) 3.80 -0.02 0.00", "O 131 (In3Zn) 3.87 0.64 -0.03", "O 103 (In4) 3.93 0.38 -0.06", "Ga 48 (4 O) 3.94 0.03 -0.04", "In 33 (6 O) 4.00 -0.47 -0.41"]}, "initial-state_shifts_in_r²SCAN_of_the_cell's_101_O": {"mean_change_from_the_perfect_film_of_the_13_within_4_Å_eV": 0.0, "greatest_eV": {"here": 1.06, "at_the_same_sites_in_the_perfect_film": 0.9}, "number_over_+0.8_eV": {"here": 2, "at_the_same_sites_in_the_perfect_film": 1}}, "rough_addition_to_the_shifts_beside_the_defect_if_it_were_alone,_with_no_background_or_free_carriers,_as_a_point_charge_in_the_film's_calculated_static_permittivity_eV": 0.18, "mean_seconds_for_one_hole_on_16_vCPUs,_with_the_last_two_starting_from_r²SCAN's_orbitals": {"the start in PBEsol": 280, "r²SCAN": 350, "LAK": 472, "HSE06": 2504}, "run_times": ["r²SCAN ground state, with core levels and field gradients, in VASP, 2 runs (174 atoms): 475 to 553 s each on 16 vCPUs (AMD EPYC, Intel Xeon).", "single points with a core hole in r²SCAN, then LAK, then HSE06, in VASP, 2 runs (174 atoms): 3,472 to 3,740 s each on 16 vCPUs (Intel Xeon).", "LAK ground state, with core levels and field gradients, in VASP (174 atoms): 759 s on 16 vCPUs (Intel Xeon).", "HSE06 ground state, with core levels and field gradients, in VASP (174 atoms): 2,945 s on 16 vCPUs (Intel Xeon)."]}